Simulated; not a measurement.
{"formula": "SrIrAl6", "space_group": "P4/mmm", "property": "plasma frequency and Fermi velocity", "method": {"name": "r²SCAN", "program": "The DFT code and BoltzTraP2 26.3.1", "known_error": "In our tests on 28 metals, its plasma frequencies missed the measured ones by 13% in the median and were mostly too high, most of all in the magnets Fe and FeSn, at 1.7 and 2.6 times the measured."}, "notes": ["BoltzTraP2 interpolated the bands from 324 irreducible k-points. The sums over the Fermi surface are at 300 K, without spin–orbit coupling. The plasma frequency is Drude's, unscreened. All electrons are taken to have one mean free path λ, which isn't calculated. Correlations that make electrons heavier are left out."], "structure": {"cell": {"a": 4.295, "c": 8.602}, "sites": [["Sr", "1a", 0, 0, 0], ["Ir", "1b", 0, 0, 0.5], ["Al", "2h", 0.5, 0.5, 0.1498], ["Al", "4i", 0, 0.5, 0.3416]], "relaxed_in": "r²SCAN", "starting_structure": "a calculated one from the Alexandria database"}, "values": {"plasma_frequency_eV": 5.11, "rms_fermi_velocity_1e5_m_per_s": 7.74, "resistivity_times_mean_free_path_1e-16_ohm_m2": 15.1, "lowest_plasma_frequency_eV": 3.98, "highest_plasma_frequency_eV": 5.58, "resistivity_times_mean_free_path_along_best_axis_1e-16_ohm_m2": 12.7, "resistivity_times_mean_free_path_along_worst_axis_1e-16_ohm_m2": 24.7}, "ground_state": {"method": "r²SCAN", "program": "dft", "energy_above_hull_meV_per_atom": 42, "magnetic_order": "none"}, "notes_on_the_results": {"notes": ["The plasma frequency is 5.58 eV in the ab plane and 3.98 along c, with a root mean square of 5.11. On their own k-mesh, these sums have 0.33 states per eV and atom at the Fermi level.", "The resistivity times λ is 12.7 × 10⁻¹⁶ Ω m² in the ab plane and 24.7 along c, with a harmonic mean of 15.1."]}, "run_times": {"this_property": ["r²SCAN single point with band energies, 2 runs (8 atoms, 294 k-points): 11 s (bands at 60 k-points) and 11 s (bands at 135 k-points) on 4 vCPUs (AMD EPYC).", "r²SCAN single point with band energies, 3 runs (8 atoms, 294 k-points): from 8 s to 9 s (both of those: bands at 320 k-points) on 16 vCPUs (AMD EPYC), summing to 25 s.", "BoltzTraP2, band interpolation and Boltzmann transport, 3 runs (8 atoms): from 7 s (4 bands, 60 irreducible k-points) to 10 s (5 bands, 324 irreducible k-points) on 4 vCPUs (AMD EPYC), summing to 25 s.", "Together these used 9.8 vCPU-minutes."]}}